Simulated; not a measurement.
{"film": "amorphous Ga–Zn oxide (Ga:Zn = 2:1)", "defect": "an oxygen vacancy", "series": "Oxygen vacancies in amorphous Ga–Zn oxide (Ga:Zn = 2:1), from site to site", "method": "Plane-wave PAW DFT in our DFT code, at the one k-point (¼, ¼, ¼) and at the film's own fixed lattice. r²SCAN found the structures, with the middle of a smooth cutoff at 330 eV in the searches and then at 540 eV. HSE06, DD-PBE0 and HISS are single points at those structures, at 510 eV. DD-PBE0 has 1/ε∞ = 0.313 of exact exchange, by the film's calculated ε∞, and HISS is a double range-separated hybrid. An even number of electrons was relaxed without spin, and then tested for a lower magnetic state in r²SCAN, but in the hybrids only at saddles with a narrow gap. \"HSE06, relaxed\" is no single point, but has each structure converged again in HSE06. At each charge DFT relaxed starting structures about the site, and for a full shell that stayed there a learned potential proposed more. The lowest form at the site was taken, which needn't be the lowest in the cell. Where hops were searched, it then settled, step by step, into any lower minimum that it reaches with its electrons kept, either over less than 0.2 eV or, if that minimum is no hop away, by a way no higher than its lowest hop. Values are for the settled form unless they say otherwise. A vacancy lies at that O site of the perfect film which is left over when all O are matched to those by the least movement, so it can move while trapped electrons stay on some of the same metals. An ionised one often settles at another site, and its main level then includes that move. Annealing, which wasn't done, would let an ionised one find lower sites and the glass close up further about it, and so raise its levels. A formation energy has the Fermi level at the conduction edge, counts O from ½O₂ and H from ½H₂ at rest, and has Kumagai and Oba's correction for a charge's images. A level (q/q′) is the Fermi level at which those charges tie. Levels are counted from the same method's conduction edge in the perfect cell, with its atoms at rest, so a negative one is in the gap and a positive one in the band. That edge is at Γ, from a 2×2×2 mesh. Electrons that spread over more than a quarter of the atoms are the band's, and give no value. Atoms' shares and charges, lengths and harmonic wavenumbers are r²SCAN's. A free energy adds the ideal gas and three modes for each atom that comes or goes, and no other change in the film's vibrations or edges. To see whether the glass itself had relaxed, each full shell's form was undone, with any missing O put back in the best of up to 25 holes. A form one hop away wasn't, and may include such a gain. It's the end of one of the lowest few hops, and others may end lower. In, Ga and Zn count as bonded to O within 2.65, 2.35 and 2.5 Å, and to H within 2.45, 2.2 and 2.25. A bond to O is broken or made if it passes that by 0.15 Å on both sides. Coordinates are in Å from the O, the vacant site, the H or the middle of two H.", "film's_making": "The film is modelled by 8 cubic, periodic and stoichiometric cells of 168 atoms, with no surface and no hydrogen of their own. A learned potential cooled each from a melt, at 10 K/ps from 1,900 to 700 K, at no pressure. r²SCAN relaxed the cells to zero pressure, though a cube keeps a shear stress of about 1 GPa, and aged them: it put a vacancy (neutral, and +2) or a proton at each O, or a hydride beside each metal atom, relaxed, undid that and relaxed again, and kept any form that was over 0.04 eV lower with no O–O or metal–metal bond. A wider search can still find lower ones. A sputtered or ALD film isn't made so, and its structure may differ.", "known_errors": "At 34 sites r²SCAN's search was repeated with twice the effort and another seed. Of their 60 forms, 49 kept their energy within 0.05 eV. Seven came out lower, by up to 0.4 eV (about 30% of r²SCAN's gap), and four higher, by up to 0.75. Forms in five compositions were relaxed again in cells eight times as large, in r²SCAN at the lower cutoff and with no new search. Some bare vacancies then gave their electrons to the band, and fell by 0.4 to 1.5 eV (30% of r²SCAN's gap or more), so the small cell can hold forms that a film wouldn't. They were all three neutral ones whose filled level lay within 0.3 eV of the conduction edge, three of 13 from there to 0.7, and seven of nine at +1 within 0.6, but none of 13 deeper forms. With electrons kept at the defect, 39 levels moved by 0.05 eV (root mean square; 4% of that gap), and 81 formation energies by 0.06, but 20 others, in which more than five atoms move over 0.5 Å, by 0.18 (15%). At the same structures, 16 r²SCAN levels differed in VASP by 0.04 eV, and 40 formation energies by 0.07 (root mean squares; 3 and 5% of the gap). From each method's conduction edge, 29 levels lay on average 0.57 eV higher in r²SCAN than in the RPA with G₀W₀'s edge, and 0.40 higher in HSE06 (19 and 14% of G₀W₀'s gap). DD-PBE0's and HISS's differed from the RPA's by 2 and 5% of it (root mean squares), though their gaps are 17% wider. Where the ionised vacancy barely stays at its site, how far it settles depends on the search. ", "lab_check": "We found no measured thermodynamic level or formation energy of this defect in an amorphous film, so those and their trends with composition are unchecked. In crystalline ZnO, each method makes the vacancy deep, with no stable +1 charge, as is observed. Its filled level's depth there was 32% (1.0 eV) less than its absorption peak's energy in HSE06, which misses our bar of 0.8 eV, and 9 to 11% less in DD-PBE0 and HISS. With no bar set, 53 neutral vacancies' filled levels in amorphous InGaZnO₄ were compared with the mean optical depths of states in two sorts of transistor, which were put down to vacancies only by comparison with DFT. On average HSE06's were 17 and 31% too shallow, DD-PBE0's 36 and 13% too deep, and HISS's within 15%. HSE06's gap of amorphous InGaZnO₄ is 21% under measured ones, and DD-PBE0's and HISS's are 8 to 9% over.", "cell": {"atoms": "Ga48 Zn24 O96", "side_Å": 12.9, "film's_density_g/cm³": 5.08}, "site": "cell 7, site 112 (Ga2Zn), an O that was chosen at random, apart from its cell's others", "that_O_in_the_perfect_film": {"its_metals_(and_how_many_O_each_has)": "Ga at 1.84 Å (5 O), Ga at 1.88 Å (4 O), Zn at 1.96 Å (4 O)", "Bader_charge_e": -1.32, "electron's_potential_energy_over_the_mean_at_O_eV": 0.31, "atoms_within_3.5_Å_xyz": "O 0.00 0.00 0.00; Ga 1.28 -1.32 -0.12; Ga -1.77 -0.62 0.10; Zn -0.47 1.13 -1.53; O -2.34 0.66 -1.13; O 0.48 -1.98 -1.85; O 0.39 -2.54 1.06; O 2.36 -0.65 1.38; Ga 1.62 0.75 2.27; O -2.26 -0.61 1.82; O -0.45 2.93 -0.93; O 1.12 2.40 1.69; O 0.47 0.71 -3.14; O -2.31 -2.21 -0.70; O 2.93 -1.25 -1.02; Ga 1.04 3.20 0.06"}, "cell's_gap_eV": {"r²SCAN": 1.65, "HSE06": 2.89, "DD-PBE0": 4.23, "HISS": 3.79, "HSE06, relaxed": 2.83}, "calculated_static_permittivity_in_the_correction": 10.4, "charges": [{"charge": "+2", "starting_structures": "29, of which 9 went to another place or bonding", "has_settled_at_another_O_site": {"its_metals_(and_how_many_O_each_has)": "Ga at 1.81 Å (4 O), Ga at 1.97 Å (5 O), Ga at 2.13 Å (5 O)", "Bader_charge_e": -1.34, "electron's_potential_energy_over_the_mean_at_O_eV": 0.4}, "from_the_chosen_site_Å": 2.81, "film's_change": {"furthest_move": "O by 2.80 Å", "move_over_0.5_Å": "3 O, 1 Ga and 1 Zn", "bonds_broken": "3 Ga–O and 1 Zn–O", "bonds_made": "4 Ga–O and 3 Zn–O"}, "atoms_within_3.5_Å_xyz": "Ga -1.22 -0.76 -1.74; O 0.56 -0.61 -2.12; Ga 2.07 -0.36 -1.11; O -1.84 -1.83 -0.34; Ga -1.80 -1.31 1.47; O 2.41 1.25 -0.33; O 1.62 0.27 2.23; O -2.31 0.65 -1.47; O 2.20 -1.84 -0.05; Zn 1.57 -1.57 1.83; O -1.92 0.44 2.18; O -0.33 -2.20 1.94; Ga 2.05 1.84 1.40; O -1.22 3.20 0.54", "formation_energy_eV": {"r²SCAN": 3.83, "HSE06": 4.2, "DD-PBE0": 5.34, "HISS": 5.11, "HSE06, relaxed": 4.29}, "of_which_the_images'_correction_in_r²SCAN_eV": 0.5, "formation_energy_at_the_chosen_site,_before_it_settles_eV": {"r²SCAN": 4.59, "HSE06": 4.98, "DD-PBE0": 6.18, "HISS": 6.05, "HSE06, relaxed": 5.09}}, {"charge": "+1", "starting_structures": "5, of which 1 gave electrons to the conduction band", "trapped_electrons": {"of_the_highest_filled_level": "Zn with 3 O has 25% (and gains 0.25 e), Ga with 4 O has 23% (and gains 0.36 e)", "closest_of_those_metals": "Zn–Ga at 2.85 Å, against 3.33 in the perfect film"}, "film's_change": {"furthest_move": "Ga by 1.49 Å", "move_over_0.5_Å": "1 Ga, 1 Zn and 3 O", "bonds_broken": "1 Ga–O and 1 Zn–O", "bonds_made": "2 Ga–O and 1 Zn–O"}, "trapped_electrons'_Kohn–Sham_level_eV": {"r²SCAN": -0.99, "HSE06": -1.64, "DD-PBE0": -2.82, "HISS": -2.25, "HSE06, relaxed": -1.66}, "formation_energy_eV": {"r²SCAN": 4.59, "HSE06": 4.77, "DD-PBE0": 5.46, "HISS": 5.6, "HSE06, relaxed": 4.84}, "of_which_the_images'_correction_in_r²SCAN_eV": 0.09}, {"charge": "0", "starting_structures": "31", "trapped_electrons": {"of_the_highest_filled_level": "Zn with 3 O has 17% (and gains 0.42 e), Ga with 4 O has 15% (and gains 0.54 e), Ga with 3 O has 9% (and gains 0.33 e)", "closest_of_those_metals": "Zn–Ga at 2.46 Å, against 2.72 in the perfect film"}, "film's_change": {"furthest_move": "O by 0.60 Å", "move_over_0.5_Å": "1 O and 1 Zn", "bonds_broken": "1 Ga–O and 1 Zn–O", "bonds_made": "1 Ga–O and 1 Zn–O"}, "atoms_within_3.5_Å_xyz": "Zn -0.27 0.84 -1.22; Ga 1.07 -1.11 -0.18; Ga -1.69 -0.74 0.03; O 1.80 -0.59 1.57; O -2.26 0.47 -1.27; O 0.31 -2.52 0.91; O -2.16 -0.42 1.72; O -0.40 2.68 -0.78; O 0.49 -2.01 -1.92; Ga 1.49 0.91 2.54; O 0.47 0.71 -3.05; O 2.85 -1.23 -0.88; O 1.10 2.52 1.81; O -2.29 -2.33 -0.70; Ga 0.62 -1.88 2.69; Ga 1.07 3.20 0.12", "trapped_electrons'_Kohn–Sham_level_eV": {"r²SCAN": -1.36, "HSE06": -2.13, "DD-PBE0": -3.31, "HISS": -2.75, "HSE06, relaxed": -2.13}, "formation_energy_eV": {"r²SCAN": 4.0, "HSE06": 3.81, "DD-PBE0": 3.89, "HISS": 4.11, "HSE06, relaxed": 3.83}, "a_lower_form_one_hop_away": {"hop": "the vacancy moves", "barrier_in_r²SCAN_eV": 1.92, "formation_energy_eV": {"r²SCAN": 3.66, "HSE06": 3.52, "DD-PBE0": 3.63, "HISS": 3.92, "HSE06, relaxed": 3.55}}}], "level_(+2/0)_from_the_conduction_edge_eV": {"r²SCAN": 0.08, "HSE06": -0.2, "DD-PBE0": -0.72, "HISS": -0.5, "HSE06, relaxed": -0.23}, "that_level_with_the_lower_forms_one_hop_away_eV": {"r²SCAN": -0.08, "HSE06": -0.34, "DD-PBE0": -0.85, "HISS": -0.6, "HSE06, relaxed": -0.37}, "stable_charge_at_the_conduction_edge,_before_any_hop": {"r²SCAN": "+2", "HSE06": "0", "DD-PBE0": "0", "HISS": "0", "HSE06, relaxed": "0"}, "those_methods_agree_on_it": false, "levels_with_every_charge_at_the_chosen_site_eV": {"(+2/0)": {"r²SCAN": -0.3, "HSE06": -0.59, "DD-PBE0": -1.14, "HISS": -0.97, "HSE06, relaxed": -0.63}, "(+2/+1)": {"r²SCAN": 0.0, "HSE06": -0.21, "DD-PBE0": -0.72, "HISS": -0.45, "HSE06, relaxed": -0.25}, "(+1/0)": {"r²SCAN": -0.59, "HSE06": -0.96, "DD-PBE0": -1.56, "HISS": -1.49, "HSE06, relaxed": -1.01}}, "correlation_energy_U_there,_the_second_electron's_level_less_the_first's_eV": {"r²SCAN": -0.59, "HSE06": -0.74, "DD-PBE0": -0.84, "HISS": -1.04, "HSE06, relaxed": -0.76}, "notes": ["At charge +2, the film doesn't go back once the defect is undone, but in r²SCAN stays 0.38 eV over where it began.", "In r²SCAN, the other charge is the stable one after that hop."], "note_on_the_runs": "A run of rough relaxations has up to four, with the time of all and the steps of the longest.", "run_times": ["rough r²SCAN relaxations of a search, in our DFT code, 44 runs (167 to 168 atoms): 85 to 2,276 s each on 4 vCPUs (AMD EPYC, Intel Xeon).", "relaxations with a learned potential, and not DFT, 2 runs (167 atoms): 6 s each on one shared H100.", "r²SCAN relaxation and single point, in our DFT code, 5 runs (167 to 168 atoms): 198 to 1,062 s each on 8 vCPUs (AMD EPYC, Intel Xeon).", "single points in HSE06, DD-PBE0, HISS, with the search for lower states, in our DFT code, 4 runs (167 atoms): 37 to 141 s each on one H100.", "HSE06 relaxation and single point, in our DFT code, 4 runs (167 atoms): 20 to 58 s each on one H100.", "the molecule O₂ in each method, in our DFT code (2 atoms): 43 s on one H200.", "r²SCAN force constants by finite differences, in our DFT code (168 atoms): 420 s on 8 vCPUs (Intel Xeon).", "rough r²SCAN relaxations of a search, in our DFT code (168 atoms): 8 s on one H200.", "r²SCAN relaxation and single point, in our DFT code (168 atoms): 11 s on one H200.", "single points in HSE06, DD-PBE0, HISS, with the search for lower states, in our DFT code (168 atoms): 35 s on one H200.", "HSE06 relaxation and single point, in our DFT code (168 atoms): 19 s on one H200.", "single points in r²SCAN, HSE06, DD-PBE0, HISS, with the search for lower states, in our DFT code (168 atoms): 110 s on one H200.", "single points in HSE06, with the search for lower states, in our DFT code (168 atoms): 32 s on one H200."]}